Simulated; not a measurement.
{"step": "Ir(CH2CHCHCH2)(Cp)* → Ir(Cp)* + CH2CHCHCH2*", "covered_by": "H*, 10 in the cell, or 5.5 a nm²", "abbreviations": {"Cp": "cyclopentadienyl, C5H5"}, "face": "Ir(211)", "about": "Part of a network of reactions for the thermal atomic layer deposition of Ir on itself. The slab was cut from the crystal at rev-vdW-DF2's lattice (a = 3.859 Å), and is 8.5 Å thick, with its lowest 50% of atoms held. It has (111) terraces three atoms wide, between (100) steps. In rev-vdW-DF2's tests of this slab with Cl, CO and an adatom, a finer k-mesh than the energies' moved an energy of adsorption by up to 0.008 eV (0.4%), a wider cell (where the site was the same) by 0.009 eV (0.5%), and more held layers by 0.02 eV (1.2%), where the percentages are of those energies' mean size.", "method": "Plane-wave PAW DFT in our DFT code. rev-vdW-DF2 made the structures and vibrations, from starts that learned potentials proposed, and r²SCAN+rVV10, optB88-vdW and RPBE are single points on those structures. optB88-vdW is close kin to rev-vdW-DF2, so their agreement shows little. RPBE has no dispersion, so it binds large fragments too weakly, to the slab and to each other. A star marks what is adsorbed. Energies are electronic, with no zero-point energy unless they say so. PET-MAD ran with D3 dispersion. The slab is Ir120, with its lowest 60 atoms held, in a cell of 1.82 nm² by 27.5 Å, with a dipole correction. Its k-mesh is 2×2 shifted for structures and 2×2 shifted for energies, which are extrapolated from a Gaussian smearing of 0.2 eV. Each energy had a search for lower electronic states. rev-vdW-DF2's also tested for a magnet, and the other methods have spin only where it found one. In a bond or a structure the slab's atoms are marked (s) and the layer's (l), and z is from the slab's highest atom under the layer alone. Atoms count as bonded within 1.22 times the sum of their covalent radii plus 0.1 Å, and hollows of different stacking aren't told apart. Wavenumbers are with the slab held still, so by the reduced mass the stretch of a bond to one of its atoms is too low, by up to about half where that atom is much the lighter. The layer is held still too, so the stretch of a heavy atom's bond to one of its light atoms can be several times too low. The layer's copies are spectators, and whatever the equation names is added to them. Every structure has that same count, which stay whole on the slab but are arranged anew, and its energy is taken against the layer alone, as its own search arranged it, which needn't be the lowest way. What is added can squeeze the spectators into the rest of a small cell, which can cost more than on a wide face at this coverage. Only a metal atom that is added, bare or in a complex, may bond to spectators, and not if one of its ligands is their like. Any other bond to one counts as another species, and so as another step. Whether such a layer would form, or last at a process's temperature, isn't tested here. Each reactant and product is at its lowest found, in a cell of its own with the whole layer. But Ir(CH2CHCHCH2)(Cp)* was sought by landing the free molecule, so a lower form may lie behind a barrier. A path may pass through such a form, and the values still count from the given one.", "the_layer_alone_in_rev-vdW-DF2": {"copies_by_their_bonds": {"H to 2 Ir": 10}}, "search": "The learned potential PET-MAD began 32 scans, tried tops in 112 further arrangements of the spectators, and refined the lowest. A further search put DFT's top on the clean face among the spectators. Another search began from a low pose of Ir(CH2CHCHCH2)(Cp)* that DFT had relaxed. DFT tried only the lowest few paths, and a lower one may exist. Moves between sites, of the spectators too, are taken to be faster than the step.", "known_errors": ["Against 15 barriers of small molecules on Ru, Rh, Ir and NiAl, derived from measurements (three are those of functionals that match molecular beams, one of them RPBE), the mean absolute error was 0.41 eV (46% of the mean size) in rev-vdW-DF2, 0.50 (55%) in r²SCAN+rVV10, 0.35 (39%) in optB88-vdW and 0.16 (18%) in RPBE. On average rev-vdW-DF2 put the 7 from the gas 0.56 eV (77%) too low, the 5 splittings on the surface 0.29 eV (31%) too low and the 3 recombinations 0.28 eV (22%) too high. In rev-vdW-DF2, 29 differences between them of over 0.2 eV (0.87 on average) were 58% off, and 86% had the right sign. So rev-vdW-DF2 missed our pass mark (0.2 eV and 25%, with differences under 50% off and 85% right in sign). RPBE met it. Trends between faces are barely tested. No measured case had a halogen, a precursor or a large ligand, or was on Mo or a silicide.", "In all 26 whole reactions that were checked against tabulated enthalpies (of metal halides, carbonyls and RuO₄), all four methods put the way from the gaseous precursor to the film too far uphill, by a mean 1.6 to 1.9 eV a molecule (47% to 57% of the mean size). Their spread doesn't show this error, and how it's shared among the steps is unknown.", "That check is of clean faces. Among spectators only two values were checked, water's binding among O on Ru and CO's barrier to burning among O on Rh (with 0.44 of a layer, against the measured 0.5), and the mean absolute error was 0.18 eV (20% of the mean size) in rev-vdW-DF2, 0.33 (37%) in r²SCAN+rVV10, 0.18 (21%) in optB88-vdW and 0.27 (30%) in RPBE. These are too few for a pass.", "A lower arrangement may exist. A fragment that is no step's reactant has seldom had such a start.", "Of 161 random states and tops on covered faces, a search twice as long from another seed found one lower by over 0.1 eV for 29 (18%), by 1.12 eV at most, and only a higher one for 25. It found one for 1 of the 2 that had none.", "In 14 random cases with no spin in the narrower cells, VASP's r²SCAN+rVV10 gave the saddles' heights over their two ends within 0.008 eV of this program's on average (1.0% of their mean size), and 0.04 eV at worst."], "outcome": "The top is a saddle that was converged on DFT's forces, with a negative curvature along its mode. DFT relaxations from its two sides gave the structures before and after it. Those could stop at 0.05 eV/Å, so either may be a shelf and no true minimum.", "top_above_the_reactants_eV": {"covered": {"rev-vdW-DF2": 0.17, "r²SCAN+rVV10": 0.11, "optB88-vdW": 0.19, "RPBE": 0.17, "range": "0.08 eV, 50% of their mean size (0.08 eV without RPBE)"}, "clean": {"rev-vdW-DF2": 0.16, "r²SCAN+rVV10": 0.16, "optB88-vdW": 0.17, "RPBE": 0.14}}, "top_above_the_free_molecule_eV": {"covered": {"rev-vdW-DF2": -3.15, "r²SCAN+rVV10": -3.75, "optB88-vdW": -3.11, "RPBE": -1.02, "range": "2.73 eV, 99% of their mean size (0.64 eV without RPBE)", "signs": "agree"}, "clean": {"rev-vdW-DF2": -4.3, "r²SCAN+rVV10": -4.94, "optB88-vdW": -4.12, "RPBE": -1.7}}, "rise_of_the_top_from_the_clean_face_eV": {"rev-vdW-DF2": 1.15, "r²SCAN+rVV10": 1.2, "optB88-vdW": 1.01, "RPBE": 0.68, "range": "0.52 eV, 51% of their mean size (0.19 eV without RPBE)", "signs": "agree"}, "entrance": "PET-MAD pressed the molecule through the layer onto the slab and lifted it off in several ways, and DFT relaxed only the highest point of the lowest one or two, with the height of its centre held and springs that keep its bonds from stretching far, which can raise it. A point whose layer then moved by over 0.8 Å is passed over, so the easiest way in may be lower. It lay 4.2 Å from the slab, and at -0.37 eV against the free molecule in rev-vdW-DF2. So no clear barrier over the gas was seen, but the potential may hide one further in.", "rates": {"about": "By transition-state theory, at kT/h over the highest in free energy of the top and the two sides, with no tunnelling, diffusion or count of equivalent paths. Where two fragments meet, a constant is per site, and is to be multiplied by both coverages. The adsorbate's atoms vibrate harmonically on a rigid slab, with imaginary modes and those under 50 cm⁻¹ raised to that, which understates the entropy of what is loosely bound. They leave out the layer's own vibrations and the entropy of its arrangements. The products apart have no energy here, so no rise to them is counted.", "°C": [200, 300, 400], "forward": {"rev-vdW-DF2_zero_point_change_to_the_top_eV": -0.03, "rev-vdW-DF2_prefactor_over_the_top_at_300_°C_per_s": "9.1e+12", "log10_rate_constant_per_s": {"rev-vdW-DF2": [11.4, 11.7, 12.0], "r²SCAN+rVV10": [12.1, 12.3, 12.4], "optB88-vdW": [11.2, 11.6, 11.8], "RPBE": [11.4, 11.7, 12.0], "range": [0.9, 0.7, 0.6], "range_without_RPBE": [0.9, 0.7, 0.6]}}, "from_the_gas": {"about": "Of an ideal gas that is trapped at every collision, and then either leaves or takes this step, on 15 sites a nm². It assumes a free way to where the path begins, which may be a ready hole in the layer, so the real chance may be orders of magnitude lower.", "collisions_per_site_and_s_at_10_Pa": [4600.0, 4200.0, 3800.0], "log10_chance_per_collision_if_the_way_in_is_free": {"rev-vdW-DF2": [0.0, 0.0, 0.0], "r²SCAN+rVV10": [0.0, 0.0, 0.0], "optB88-vdW": [0.0, 0.0, 0.0], "RPBE": [0.0, 0.0, 0.0], "range": [0.0, 0.0, 0.0], "range_without_RPBE": [0.0, 0.0, 0.0]}}}, "in_rev-vdW-DF2": {"apart": {"Ir(CH2CHCHCH2)(Cp)*": "Ir to 3 Ir; C to 1 Ir (×3)"}, "along_the_path": {"before": {"eV_against_the_top_on_the_structures_mesh": -0.21, "parting_Ir1–C9_Å": 2.19, "bonded": "Ir to 3 Ir; C to 1 Ir (×3)"}, "top": {"eV_against_the_top_on_the_structures_mesh": 0.0, "parting_Ir1–C9_Å": 2.48, "bonded": "Ir to 3 Ir; C to 1 Ir (×4)"}, "after": {"eV_against_the_top_on_the_structures_mesh": -0.71, "parting_Ir1–C9_Å": 4.04, "bonded": "Ir to 4 Ir; C to 1 Ir (×4)"}}, "at_the_top": {"bonds_to_the_slab_Å": {"Ir1–Ir(s)": [2.57, 2.67, 2.69], "C2–Ir(s)": [2.16], "C5–Ir(s)": [2.15], "C7–Ir(s)": [2.19], "C9–Ir(s)": [2.36]}, "own_bonds_Å": {"C2–C5": 1.43, "C5–C7": 1.47, "Ir1–C9": 2.48, "C7–C9": 1.45, "Ir1–C12": 2.23, "Ir1–C14": 2.21, "C12–C14": 1.43, "Ir1–C16": 2.19, "C14–C16": 1.44, "Ir1–C18": 2.2, "C16–C18": 1.44, "Ir1–C20": 2.22, "C12–C20": 1.44, "C18–C20": 1.43}, "bader_charge_e": 0.27, "bader_charges_e": {"Ir1": 0.32, "C2": -0.12, "C5": -0.08, "C7": -0.07, "C9": -0.13, "C12": -0.08, "C14": -0.07, "C16": -0.08, "C18": -0.07, "C20": -0.09}, "work_function_eV": {"the_layer_alone": 5.71, "with_it": 4.54}, "wavenumbers_cm-1": "99i 42 56 62 84 95 116 124 150 278 308 316 321 348 386 436 536 541 549 555 748 755 798 801 814 829 844 852 856 887 890 904 919 955 980 991 1023 1037 1040 1067 1096 1168 1195 1239 1329 1332 1345 1362 1388 1399 1410 1445 3020 3023 3023 3038 3108 3110 3119 3126 3131 3143 3152", "to_the_nearest_spectators_Å": ["H19–H(l) 2.45", "H17–H(l) 2.58", "H19–H(l) 2.79"], "structure_Å": "Ir1 0.00 0.00 1.73; C2 0.52 4.33 2.15; H3 0.28 5.31 2.57; H4 -0.16 3.53 2.45; C5 1.88 4.05 1.81; H6 2.63 4.85 1.89; C7 2.40 2.68 1.67; H8 3.47 2.62 1.43; C9 1.81 1.56 2.38; H10 1.14 1.87 3.18; H11 2.52 0.77 2.65; C12 -0.10 -0.41 3.92; H13 0.74 -0.24 4.59; C14 -0.37 -1.61 3.19; H15 0.22 -2.52 3.22; C16 -1.55 -1.40 2.40; H17 -2.01 -2.12 1.73; C18 -2.01 -0.05 2.63; H19 -2.86 0.42 2.16; C20 -1.11 0.56 3.57; H21 -1.19 1.57 3.96; Ir(s) -0.63 -0.16 -0.76; Ir(s) 1.77 -1.07 0.04; Ir(s) 1.34 1.63 0.07; Ir(s) 0.75 4.32 0.01; H(l) -4.57 -0.97 1.09; H(l) -4.00 -3.64 1.08; H(l) -5.09 1.71 1.08"}}, "run_times": ["a search for a fragment's layers with the learned potential PET-MAD (163 atoms): 3,599 s on 16 vCPUs (AMD EPYC).", "anneals by molecular dynamics, and relaxations with a learned potential, and not DFT (130 atoms): 64 s on one shared H100.", "relaxations with a learned potential, and not DFT (130 atoms): 1 s on one shared H100.", "rev-vdW-DF2 relaxation of a slab in our DFT code, 4 runs (130 atoms): 131 to 173 s each on 16 vCPUs (AMD EPYC).", "rev-vdW-DF2 single point on a slab in our DFT code, with a search for lower electronic states, 4 runs (130 to 151 atoms): 123 to 839 s each on 16 vCPUs (AMD EPYC, Intel Xeon).", "a search for a fragment's poses with the learned potential PET-MAD (141 atoms): 1,799 s on 16 vCPUs (AMD EPYC).", "a search for a step's saddles with the learned potential PET-MAD, 4 runs (141 to 151 atoms): 1,787 to 4,227 s each on 16 vCPUs (AMD EPYC, Intel Xeon).", "a search for a fragment's poses among spectators with the learned potential PET-MAD (151 atoms): 2,023 s on 16 vCPUs (Intel Xeon).", "rev-vdW-DF2 search for a saddle and its ends in our DFT code, with the learned potential PET-MAD choosing the steps, 4 runs (151 atoms): 1,369 to 5,380 s each on 16 vCPUs (AMD EPYC, Intel Xeon).", "r²SCAN+rVV10 single point on a slab in our DFT code, with a search for lower electronic states, 2 runs (130 to 151 atoms): 235 to 618 s each on 16 vCPUs (AMD EPYC, Intel Xeon).", "optB88-vdW single point on a slab in our DFT code, with a search for lower electronic states, 2 runs (130 to 151 atoms): 80 to 141 s each on 16 vCPUs (AMD EPYC, Intel Xeon).", "RPBE single point on a slab in our DFT code, with a search for lower electronic states, 2 runs (130 to 151 atoms): 65 to 79 s each on 16 vCPUs (AMD EPYC).", "rev-vdW-DF2 force constants of an adsorbate by finite differences in our DFT code, 4 runs (151 atoms): 1,467 to 3,537 s each on 16 vCPUs (AMD EPYC, Intel Xeon)."]}